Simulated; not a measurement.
{"material": "amorphous Si₈₉Mg₁₁ oxide", "nominal_atomic_percent": {"Mg": 3.81, "O": 65.4, "Si": 30.8}, "how_its_cells_were_made": "The learned potential PET-MAD-S 1.6 cooled 6 melts of about 101 atoms (starting temperature 4300 to 4500 K) at 95 to 99 K/ps, with its pressure corrected to DFT's, to 45% of their starting temperature, and then to 300 K in a few ps. VASP, in r²SCAN+rVV10 without spin, then relaxed each glass's atoms and volume at 0 K. Springs kept the hot anions from pairing. So fast a quench leaves more disorder than a real glass has, and the composition may really crystallise or unmix.", "cell": "Number 4 of 6. One cell's values scatter about the glass's.", "atoms_in_the_cell": {"Mg": 3, "O": 65, "Si": 31}, "structure": {"method": "A learned potential's quench, last relaxed in r²SCAN+rVV10 by our DFT code.", "cubic_cell_side_angstrom": 11.229, "positions_angstrom": {"Mg": [[7.82, 4.48, 5.25], [10.15, 2.3, 1.13], [6.9, 10.55, 5.4]], "O": [[9.42, 10.51, 0.04], [7.17, 1.89, 2.98], [2.74, 11.05, 5.21], [10.62, 7.58, 3.67], [1.6, 4.12, 9.31], [6.7, 4.54, 1.48], [6.09, 5.57, 3.93], [6.73, 4.17, 10.15], [0.81, 0.32, 0.65], [0.09, 5.45, 7.58], [7.17, 11.06, 1.31], [6.48, 7.72, 6.39], [1.63, 0.37, 3.04], [2.17, 0.9, 9.65], [7.43, 8.8, 0.19], [9.17, 2.99, 4.32], [5.83, 2.17, 0.7], [8.47, 5.21, 3.33], [8.57, 6.0, 10.57], [0.4, 9.38, 2.09], [0.91, 0.38, 7.47], [4.92, 9.64, 5.64], [11.05, 5.25, 10.83], [6.85, 6.03, 8.39], [9.49, 1.05, 7.1], [4.17, 8.19, 7.62], [10.96, 8.09, 7.24], [2.56, 2.34, 4.75], [1.38, 6.0, 3.01], [2.21, 4.85, 0.7], [3.46, 8.3, 10.17], [4.92, 8.48, 1.08], [9.0, 9.24, 2.29], [9.6, 1.09, 2.48], [1.16, 6.8, 5.54], [10.75, 5.03, 4.48], [2.17, 4.13, 6.74], [6.96, 7.07, 2.02], [8.22, 0.61, 9.31], [8.29, 0.36, 4.73], [3.81, 4.58, 4.84], [5.35, 0.78, 5.59], [8.49, 7.97, 8.07], [10.23, 7.26, 1.1], [8.41, 5.93, 6.27], [2.03, 9.62, 8.58], [3.66, 0.08, 7.57], [10.08, 9.99, 8.8], [0.28, 1.19, 5.22], [10.7, 1.08, 9.89], [10.49, 7.61, 9.77], [6.45, 3.25, 5.29], [1.98, 7.06, 8.16], [0.76, 2.75, 0.02], [3.92, 5.9, 2.6], [10.44, 3.92, 2.04], [4.34, 2.78, 6.75], [2.78, 9.96, 1.12], [6.88, 1.87, 7.48], [7.4, 10.52, 7.19], [2.43, 7.41, 1.1], [4.28, 7.14, 5.05], [6.04, 6.65, 10.79], [0.06, 2.82, 7.46], [8.16, 2.45, 0.56]], "Si": [[7.06, 5.59, 2.64], [8.64, 1.48, 3.7], [6.81, 3.43, 0.32], [6.31, 7.75, 0.7], [4.49, 5.82, 4.12], [1.12, 4.32, 10.85], [7.1, 1.42, 1.46], [4.12, 11.03, 6.03], [9.82, 4.22, 3.43], [0.91, 1.25, 10.59], [5.83, 2.24, 6.29], [3.39, 8.57, 0.54], [0.96, 4.1, 7.8], [4.93, 8.08, 6.21], [0.74, 6.85, 7.11], [8.27, 9.92, 1.0], [10.07, 6.53, 10.89], [10.38, 8.37, 2.28], [7.63, 6.89, 7.22], [2.2, 11.19, 8.3], [1.75, 0.94, 4.55], [2.48, 5.99, 1.85], [2.92, 8.27, 8.65], [7.08, 5.75, 9.93], [7.98, 0.66, 7.68], [1.42, 10.59, 1.79], [0.35, 6.38, 4.19], [9.57, 11.13, 9.8], [11.03, 1.36, 6.79], [9.96, 8.42, 8.46], [3.23, 3.43, 5.77]]}}, "density": {"method": "The volume that VASP's r²SCAN+rVV10 gave after the learned potential's quench.", "known_error": "It was 4% from the measured density (root mean square) in 45 oxide glasses and dense films.", "g_per_cm3": 2.33}, "thermal_conductivity": {"method": "Calculated by the harmonic theory of Allen and Feldman, in r²SCAN+rVV10 without spin, by our plane-wave PAW DFT code. That relaxed the cell's atoms again at its volume, to 0.003 eV/Å, and found its force constants by perturbation theory, at 500 eV and Γ. They were interpolated to 4×4×4 wavevectors, with the long-ranged forces of the Born charges. A mode's diffusivity sums its couplings to the others by the heat flux, and we gave that sum's delta function a Gaussian's standard deviation of 1.5 meV, which is four spacings of the lower half of the modes. The modes have Bose–Einstein statistics, and the structure is frozen at every temperature. Anharmonicity, the long free paths of sound waves, any electrons' heat and a film's interfaces are left out.", "known_error": "It usually reads low, and it failed its check on films. For about 55 bulk oxide glasses at room temperature, it gave a median 0.8 of the measured value, and 0.65 to 1.1 for eight in ten. About a quarter of those were measured as diffusivities, which we multiplied by our own heat capacities. For 19 oxide and nitride films the median was 0.8 too, but that range was 0.5 to 1.6, and it predicted the changes between one laboratory's films no better than assuming none. In–Zn and In–Ga–Zn oxides read 0.45 to 0.75, and no oxide of Hf or Zr could be checked. Other temperatures are nearly unchecked, and the cold values can be much lower still, as Si₃N₄'s was at 100 K.", "at_300_k_w_per_m_k": 0.956, "along_x_y_and_z_at_300_k_w_per_m_k": [0.809, 1.08, 0.982], "by_temperature_w_per_m_k": {"100 K": 0.469, "150 K": 0.657, "200 K": 0.788, "250 K": 0.884, "300 K": 0.956, "400 K": 1.06, "500 K": 1.12, "600 K": 1.16}}, "dielectric_response": {"method": "Perturbation theory in r²SCAN+rVV10 by our DFT code, on a shifted 2×2×2 mesh, with the ions' part from the harmonic modes at Γ. One soft mode can dominate that part in a cell.", "known_error": "These weren't themselves checked against measurements. In 356 oxide cells both constants were a median 2% above those of a method in VASP, whose static constant erred by about 25% against measured oxides. That one was 1.6 to 1.8 times too high for five of nine films with much La or Zr, and only 0.4 to 0.6 of the four highest measured constants, those of Nb₂O₅, SrTa₂O₆, LaLuO₃ and a bismuth borate.", "electronic_dielectric_constant": 2.22, "static_dielectric_constant": 4.42, "mean_born_charges_e": {"Mg": 1.94, "O": -1.62, "Si": 3.22}}, "run_times": ["r²SCAN+rVV10 relaxation, perturbation theory with a field and Allen–Feldman sums in our DFT code (99 atoms): 399 s on 16 vCPUs (AMD EPYC)."]}